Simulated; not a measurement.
{"formula": "Sr2ScNbO6", "space_group": "P2_1/c", "property": "surface energy and band edges", "of": {"face": "(0 1 0)", "termination": "2 O, with Sr2ScNbO2 at 1.27 Å beneath it as cut"}, "method": {"name": "r²SCAN on a slab, with HSE06 for the band edges that are marked so", "program": "dft", "known_error": "In our tests on ten faces, ionisation energies were on average 0.4 eV off in HSE06 and 0.8 in r²SCAN, and up to 1.1 and 1.7 too low (MgO), and seven faces' affinities 0.3 and 0.4 eV off on average, and up to 0.9 and 1.2; the surface energy is untested."}, "notes": ["The band edges are the crystal's own, and leave out the face's states in the gap.", "The cut breaks 17.4 Sr–O (2.70 to 3.06 Å), 4.4 Nb–O (1.99 Å) and 4.4 Sc–O (2.10 Å) bonds per nm², for the two new faces together.", "The slab is bare and stoichiometric. A learned potential (PET-OMat) chose its cut and starting positions, from which r²SCAN relaxed it, with its middle held. A reconstruction may have been missed.", "The remaining notes are on the crystal's structure and ground state.", "In a wide-gap oxide of Ti, V, Nb, Ta, Mo or W, the gap in r²SCAN is typically 0 to 15% below the measured edge of absorption, by our tests."], "caution": "Some of these results are doubtful; see the notes after them.", "structure": {"cell": {"a": 5.702, "b": 5.706, "c": 9.861, "beta": 125.27}, "sites": [["Sr", "4e", 0.2541, 0.0212, 0.7499], ["Sc", "2a", 0, 0, 0], ["Nb", "2d", 0.5, 0, 0.5], ["O", "4e", 0.1962, 0.0102, 0.2567], ["O", "4e", 0.2613, 0.7166, 0.0313], ["O", "4e", 0.3163, 0.229, 0.032]], "relaxed_in": "r²SCAN", "starting_structure": "a calculated one from the Materials Project", "slab": {"atoms": 60, "thickness_A": 17.1, "surface_cell": {"a": 5.7, "b": 8.05, "gamma": 89.9}}}, "values": {"surface_energy_J_per_m2": 1.34, "ionisation_energy_eV": 6.6, "electron_affinity_eV": 3.06, "ionisation_energy_hse06_eV": 7.32, "electron_affinity_hse06_eV": 2.74, "gap_at_face_eV": 3.08, "filled_surface_states_above_valence_top_eV": 0.46, "tensile_surface_stress_averaged_over_directions_N_per_m": 0.9, "outer_atoms_move_out_from_slab_middle_A": {"O": -0.31}}, "ground_state": {"method": "r²SCAN", "program": "dft", "energy_above_hull_meV_per_atom": 0, "magnetic_order": "none"}, "notes_on_the_results": {"notes": ["The surface stress isn't converged with thickness: a thinner slab gives 0.5 N/m."]}, "run_times": {"this_property": ["The learned potential PET-OMat, first guess at the structure, which DFT may not use (20 atoms): 7 s on 4 vCPUs (Intel Xeon).", "The learned potential PET-OMat, screening and relaxations of candidate slabs, 3 runs (at most 128 atoms): from 85 s (1 face) to 10 min (14 faces) on 16 vCPUs (Intel Xeon), summing to 14 min.", "r²SCAN relaxation in a fixed cell, 6 runs (cell with vacuum): from 23 s (40 atoms, 6 k-points, 6 steps) to 51 s (60 atoms, 9 k-points, 8 steps) on 16 vCPUs, summing to 3.3 min.", "r²SCAN single point, 8 runs (cell with vacuum): from 13 s (40 atoms, 9 k-points) to 58 s (60 atoms, 16 k-points) on 16 vCPUs, summing to 4.4 min.", "r²SCAN single point, 5 runs: from 14 s (20 atoms, 48 k-points) to 44 s (40 atoms, 6 k-points, cell with vacuum) on 4 vCPUs (Intel Xeon), summing to 2.2 min.", "r²SCAN single point with band energies, 3 runs (60 atoms, cell with vacuum): from 51 s (12 k-points, bands at 29 k-points) to 59 s (12 k-points, bands at 22 k-points) on 16 vCPUs (AMD EPYC), summing to 2.7 min.", "r²SCAN single point with band energies, 2 runs (20 atoms, bands at 1 k-point): 13 s (36 k-points) and 14 s (24 k-points) on 4 vCPUs (Intel Xeon).", "HSE06 single point with band energies (20 atoms, 24 k-points, bands at 3 k-points): 13 s on 16 vCPUs (AMD EPYC).", "HSE06 single point, 3 runs (40 atoms, cell with vacuum): from 45 s (9 k-points) to 1.8 min (6 k-points) on 16 vCPUs, summing to 4.2 min.", "Together these used 7.8 vCPU-hours.", "These runs were for 3 cuts of its faces together."]}}